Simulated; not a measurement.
{"formula": "V6WGe", "space_group": "Amm2", "property": "Bader charges", "method": {"name": "r²SCAN, with Bader's analysis of the density", "program": "our DFT code", "known_error": "In our tests on over 100 crystals, our DFT code's and VASP's mean charges of an element differed by 0.01 e in the median, and by about 0.3 e at most, in perchlorates, where our DFT code's match a calculation with all the electrons."}, "notes": ["Sites are numbered by element in the order of the structure's list, and are given only where an element's atoms differ by 0.05 e or more.", "A Bader charge is not an oxidation state: in a salt it's usually smaller, and in an alloy it also counts how the atoms share the space.", "Our own script averages the atoms' charges, and gives any maximum of the density on a bond between two like atoms of a non-metal or metalloid to those atoms.", "Electrons between the atoms, as in an electride, count as an atom's unless the density has a maximum there.", "The values leave out spin–orbit coupling."], "structure": {"cell": {"a": 4.26, "b": 6.008, "c": 8.511}, "sites": [["V", "2a", 0, 0, 0], ["V", "2b", 0.5, 0, 0.2553], ["V", "4d", 0, 0.2333, 0.2562], ["V", "4e", 0.5, 0.2471, 0.0058], ["W", "2a", 0, 0, 0.5127], ["Ge", "2b", 0.5, 0, 0.7562]], "relaxed_in": "r²SCAN", "starting_structure": "a calculated one from the Alexandria database"}, "values": {"mean_charges_e": {"V": 0.39, "W": -1.14, "Ge": -1.21}, "charges_of_unlike_sites_e": {"V1": 0.31, "V2": 0.23, "V3": 0.43, "V4": 0.47}, "mean_basin_volumes_Å3": {"V": 11.8, "W": 19.9, "Ge": 18.1}}, "ground_state": {"method": "r²SCAN", "program": "our DFT code", "energy_above_hull_meV_per_atom": 50, "magnetic_order": "none"}, "run_times": {"this_property": ["Our DFT code, r²SCAN single point with Bader charges (8 atoms, 768 k-points): 54 s on 4 vCPUs (AMD EPYC)."]}}